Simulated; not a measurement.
{"series": "Responses to fields and strains: GaN with 8 X on cation sites, in a cell of 48 formula units, as a film at -3% strain", "what_changes": "the element X", "about": "These values are gathered from the members' own records, and the series may have further members that aren't given here. A pair of members is compared in the methods that have both. The methods disagree on it if two put it in opposite orders, each by more than any stated margin, and it's otherwise too close to tell if one is within that margin. Signs are counted likewise. A percentage is null where the mean size is within the margin. Agreement between methods doesn't show that they're right.", "quantities": [{"quantity": "the wurtzite phase's static permittivity along c", "methods_and_checks": ["DFT, for one domain at 0 K, from structures that the learned potential PET-MAD proposed. Each functional has its own relaxations. Against measurements, the static permittivity of stress-free cells in r²SCAN+rVV10 had errors of +0 to +1% (2 values) in GaN."], "members": [{"member": "Sc", "r²SCAN+rVV10": 10.9, "r²SCAN": 11.0, "PBEsol": 11.52, "LDA": 11.12}, {"member": "B", "r²SCAN+rVV10": 11.32, "r²SCAN": 11.42, "PBEsol": 11.84, "LDA": 11.46}, {"member": "Y", "r²SCAN+rVV10": 11.72, "r²SCAN": 11.82, "PBEsol": 12.36, "LDA": 11.93}, {"member": "Gd", "r²SCAN+rVV10": 11.93, "r²SCAN": 12.03, "PBEsol": 12.56, "LDA": 12.14}, {"member": "La", "r²SCAN+rVV10": 14.08, "r²SCAN": 14.23, "PBEsol": 14.91, "LDA": 14.45}, {"member": "Lu", "r²SCAN+rVV10": 10.93, "r²SCAN": 11.02, "PBEsol": 11.53, "LDA": 11.12}, {"member": "In", "r²SCAN+rVV10": 10.8, "r²SCAN": 10.91, "PBEsol": 11.5, "LDA": 10.99}], "agreement": {"margin": 0.05, "all methods": {"on_each_member's_sign": {"agree": 7, "disagree": 0}, "on_each_pair's_order": {"agree": 18, "disagree": 0, "too_close_to_tell": 3}}, "r²SCAN against r²SCAN+rVV10": {"on_each_member's_sign": {"agree": 7, "disagree": 0}, "on_each_pair's_order": {"agree": 20, "disagree": 0, "too_close_to_tell": 1}, "mean_difference": 0.107, "mean_absolute_difference_as_percent_of_the_mean_size": 0.9, "mean_absolute_difference_in_changes_between_members_as_percent_of_their_mean_size": 1.6}, "PBEsol against r²SCAN+rVV10": {"on_each_member's_sign": {"agree": 7, "disagree": 0}, "on_each_pair's_order": {"agree": 18, "disagree": 0, "too_close_to_tell": 3}, "mean_difference": 0.649, "mean_absolute_difference_as_percent_of_the_mean_size": 5.6, "mean_absolute_difference_in_changes_between_members_as_percent_of_their_mean_size": 9.1}, "LDA against r²SCAN+rVV10": {"on_each_member's_sign": {"agree": 7, "disagree": 0}, "on_each_pair's_order": {"agree": 20, "disagree": 0, "too_close_to_tell": 1}, "mean_difference": 0.219, "mean_absolute_difference_as_percent_of_the_mean_size": 1.9, "mean_absolute_difference_in_changes_between_members_as_percent_of_their_mean_size": 6.1}}}, {"quantity": "the wurtzite phase's e33, in C/m²", "methods_and_checks": ["DFT, for one domain at 0 K, from structures that the learned potential PET-MAD proposed. Each functional has its own relaxations. This quantity wasn't checked against measurements in GaN."], "members": [{"member": "Sc", "r²SCAN+rVV10": 0.57, "r²SCAN": 0.51, "PBEsol": 0.52, "LDA": 0.59}, {"member": "B", "r²SCAN+rVV10": -0.25, "r²SCAN": -0.31, "PBEsol": -0.22, "LDA": -0.22}, {"member": "Y", "r²SCAN+rVV10": 0.68, "r²SCAN": 0.62, "PBEsol": 0.65, "LDA": 0.71}, {"member": "Gd", "r²SCAN+rVV10": 0.55, "r²SCAN": 0.49, "PBEsol": 0.51, "LDA": 0.57}, {"member": "La", "r²SCAN+rVV10": 0.49, "r²SCAN": 0.41, "PBEsol": 0.5, "LDA": 0.59}, {"member": "Lu", "r²SCAN+rVV10": 0.6, "r²SCAN": 0.53, "PBEsol": 0.54, "LDA": 0.6}, {"member": "In", "r²SCAN+rVV10": 0.56, "r²SCAN": 0.49, "PBEsol": 0.51, "LDA": 0.58}], "agreement": {"margin": 0.015, "all methods": {"on_each_member's_sign": {"agree": 7, "disagree": 0}, "on_each_pair's_order": {"agree": 13, "disagree": 1, "too_close_to_tell": 7}}, "r²SCAN against r²SCAN+rVV10": {"on_each_member's_sign": {"agree": 7, "disagree": 0}, "on_each_pair's_order": {"agree": 19, "disagree": 0, "too_close_to_tell": 2}, "mean_difference": -0.0657, "mean_absolute_difference_as_percent_of_the_mean_size": 12.4, "mean_absolute_difference_in_changes_between_members_as_percent_of_their_mean_size": 3.0}, "PBEsol against r²SCAN+rVV10": {"on_each_member's_sign": {"agree": 7, "disagree": 0}, "on_each_pair's_order": {"agree": 16, "disagree": 0, "too_close_to_tell": 5}, "mean_difference": -0.0271, "mean_absolute_difference_as_percent_of_the_mean_size": 7.3, "mean_absolute_difference_in_changes_between_members_as_percent_of_their_mean_size": 13.5}, "LDA against r²SCAN+rVV10": {"on_each_member's_sign": {"agree": 7, "disagree": 0}, "on_each_pair's_order": {"agree": 14, "disagree": 1, "too_close_to_tell": 6}, "mean_difference": 0.0314, "mean_absolute_difference_as_percent_of_the_mean_size": 5.9, "mean_absolute_difference_in_changes_between_members_as_percent_of_their_mean_size": 10.9}}}, {"quantity": "the wurtzite phase's d33 with its plane clamped, in pm/V", "methods_and_checks": ["DFT, for one domain at 0 K, from structures that the learned potential PET-MAD proposed. Each functional has its own relaxations. This quantity wasn't checked against measurements in GaN."], "members": [{"member": "Sc", "r²SCAN+rVV10": 1.49, "r²SCAN": 1.35, "PBEsol": 1.44, "LDA": 1.52}, {"member": "B", "r²SCAN+rVV10": -0.53, "r²SCAN": -0.67, "PBEsol": -0.5, "LDA": -0.47}, {"member": "Y", "r²SCAN+rVV10": 1.99, "r²SCAN": 1.84, "PBEsol": 1.99, "LDA": 2.05}, {"member": "Gd", "r²SCAN+rVV10": 1.6, "r²SCAN": 1.45, "PBEsol": 1.59, "LDA": 1.67}, {"member": "La", "r²SCAN+rVV10": 1.51, "r²SCAN": 1.29, "PBEsol": 1.64, "LDA": 1.82}, {"member": "Lu", "r²SCAN+rVV10": 1.66, "r²SCAN": 1.5, "PBEsol": 1.58, "LDA": 1.64}, {"member": "In", "r²SCAN+rVV10": 1.3, "r²SCAN": 1.17, "PBEsol": 1.26, "LDA": 1.34}], "agreement": {"margin": 0.05, "all methods": {"on_each_member's_sign": {"agree": 7, "disagree": 0}, "on_each_pair's_order": {"agree": 17, "disagree": 3, "too_close_to_tell": 1}}, "r²SCAN against r²SCAN+rVV10": {"on_each_member's_sign": {"agree": 7, "disagree": 0}, "on_each_pair's_order": {"agree": 19, "disagree": 0, "too_close_to_tell": 2}, "mean_difference": -0.156, "mean_absolute_difference_as_percent_of_the_mean_size": 10.8, "mean_absolute_difference_in_changes_between_members_as_percent_of_their_mean_size": 3.8}, "PBEsol against r²SCAN+rVV10": {"on_each_member's_sign": {"agree": 7, "disagree": 0}, "on_each_pair's_order": {"agree": 17, "disagree": 1, "too_close_to_tell": 3}, "mean_difference": -0.00286, "mean_absolute_difference_as_percent_of_the_mean_size": 3.4, "mean_absolute_difference_in_changes_between_members_as_percent_of_their_mean_size": 9.9}, "LDA against r²SCAN+rVV10": {"on_each_member's_sign": {"agree": 7, "disagree": 0}, "on_each_pair's_order": {"agree": 17, "disagree": 2, "too_close_to_tell": 2}, "mean_difference": 0.0786, "mean_absolute_difference_as_percent_of_the_mean_size": 5.9, "mean_absolute_difference_in_changes_between_members_as_percent_of_their_mean_size": 13.0}}}, {"quantity": "the wurtzite phase's thickness coupling kt², in %", "methods_and_checks": ["DFT, for one domain at 0 K, from structures that the learned potential PET-MAD proposed. Each functional has its own relaxations. This quantity wasn't checked against measurements in GaN."], "members": [{"member": "Sc", "r²SCAN+rVV10": 0.9, "r²SCAN": 0.7, "PBEsol": 0.7, "LDA": 0.9}, {"member": "B", "r²SCAN+rVV10": 0.1, "r²SCAN": 0.2, "PBEsol": 0.1, "LDA": 0.1}, {"member": "Y", "r²SCAN+rVV10": 1.3, "r²SCAN": 1.1, "PBEsol": 1.2, "LDA": 1.4}, {"member": "Gd", "r²SCAN+rVV10": 0.8, "r²SCAN": 0.7, "PBEsol": 0.7, "LDA": 0.9}, {"member": "La", "r²SCAN+rVV10": 0.6, "r²SCAN": 0.4, "PBEsol": 0.6, "LDA": 0.8}, {"member": "Lu", "r²SCAN+rVV10": 1.0, "r²SCAN": 0.8, "PBEsol": 0.8, "LDA": 1.0}, {"member": "In", "r²SCAN+rVV10": 0.8, "r²SCAN": 0.6, "PBEsol": 0.6, "LDA": 0.8}], "agreement": {"margin": 0.15, "all methods": {"on_each_member's_sign": {"agree": 6, "disagree": 0, "too_close_to_tell": 1}, "on_each_pair's_order": {"agree": 13, "disagree": 0, "too_close_to_tell": 8}}, "r²SCAN against r²SCAN+rVV10": {"on_each_member's_sign": {"agree": 6, "disagree": 0, "too_close_to_tell": 1}, "on_each_pair's_order": {"agree": 16, "disagree": 0, "too_close_to_tell": 5}, "mean_difference": -0.143, "mean_absolute_difference_as_percent_of_the_mean_size": 21.8, "mean_absolute_difference_in_changes_between_members_as_percent_of_their_mean_size": 24.4}, "PBEsol against r²SCAN+rVV10": {"on_each_member's_sign": {"agree": 6, "disagree": 0, "too_close_to_tell": 1}, "on_each_pair's_order": {"agree": 13, "disagree": 0, "too_close_to_tell": 8}, "mean_difference": -0.114, "mean_absolute_difference_as_percent_of_the_mean_size": 14.5, "mean_absolute_difference_in_changes_between_members_as_percent_of_their_mean_size": 24.4}, "LDA against r²SCAN+rVV10": {"on_each_member's_sign": {"agree": 6, "disagree": 0, "too_close_to_tell": 1}, "on_each_pair's_order": {"agree": 13, "disagree": 0, "too_close_to_tell": 8}, "mean_difference": 0.0571, "mean_absolute_difference_as_percent_of_the_mean_size": 7.3, "mean_absolute_difference_in_changes_between_members_as_percent_of_their_mean_size": 20.0}}}, {"quantity": "the wurtzite phase's C33, in GPa", "methods_and_checks": ["DFT, for one domain at 0 K, from structures that the learned potential PET-MAD proposed. Each functional has its own relaxations. Against measurements, the stiffness of stress-free cells in r²SCAN+rVV10 had errors of −2 to +5% (5 values) in GaN."], "members": [{"member": "Sc", "r²SCAN+rVV10": 382.0, "r²SCAN": 378.0, "PBEsol": 363.0, "LDA": 386.0}, {"member": "B", "r²SCAN+rVV10": 466.0, "r²SCAN": 459.0, "PBEsol": 444.0, "LDA": 468.0}, {"member": "Y", "r²SCAN+rVV10": 342.0, "r²SCAN": 338.0, "PBEsol": 324.0, "LDA": 346.0}, {"member": "Gd", "r²SCAN+rVV10": 340.0, "r²SCAN": 336.0, "PBEsol": 322.0, "LDA": 344.0}, {"member": "La", "r²SCAN+rVV10": 324.0, "r²SCAN": 319.0, "PBEsol": 304.0, "LDA": 325.0}, {"member": "Lu", "r²SCAN+rVV10": 360.0, "r²SCAN": 356.0, "PBEsol": 341.0, "LDA": 364.0}, {"member": "In", "r²SCAN+rVV10": 427.0, "r²SCAN": 421.0, "PBEsol": 405.0, "LDA": 435.0}], "agreement": {"margin": 1.5, "all methods": {"on_each_member's_sign": {"agree": 7, "disagree": 0}, "on_each_pair's_order": {"agree": 21, "disagree": 0}}, "r²SCAN against r²SCAN+rVV10": {"on_each_member's_sign": {"agree": 7, "disagree": 0}, "on_each_pair's_order": {"agree": 21, "disagree": 0}, "mean_difference": -4.86, "mean_absolute_difference_as_percent_of_the_mean_size": 1.3, "mean_absolute_difference_in_changes_between_members_as_percent_of_their_mean_size": 2.2}, "PBEsol against r²SCAN+rVV10": {"on_each_member's_sign": {"agree": 7, "disagree": 0}, "on_each_pair's_order": {"agree": 21, "disagree": 0}, "mean_difference": -19.7, "mean_absolute_difference_as_percent_of_the_mean_size": 5.2, "mean_absolute_difference_in_changes_between_members_as_percent_of_their_mean_size": 3.3}, "LDA against r²SCAN+rVV10": {"on_each_member's_sign": {"agree": 7, "disagree": 0}, "on_each_pair's_order": {"agree": 21, "disagree": 0}, "mean_difference": 3.86, "mean_absolute_difference_as_percent_of_the_mean_size": 1.0, "mean_absolute_difference_in_changes_between_members_as_percent_of_their_mean_size": 3.9}}}]}